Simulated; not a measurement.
{"formula": "Cu2FeAlO4", "space_group": "P-3m1", "property": "lattice thermal conductivity", "of": {"temperature_K": 600}, "method": {"name": "the phonons' Boltzmann equation with three-phonon, four-phonon and isotope scattering but none by spins, and wave-like tunnelling between branches, on forces from r²SCAN+U", "program": "The DFT code, phono3py 4.13 and FourPhonon 1.3, with our own scripts for the force constants", "known_error": "In our test of r²SCAN near 300 K on 7 crystals with such strongly damped phonons, it was typically a factor of 1.4 from the measured value, and mostly too low. None of those was a metal or a magnet, or held hydrogen."}, "notes": ["The conductivity is a mean over directions, for the perfect lattice as it is at 0 K, whether or not that survives to this temperature.", "The force constants were fitted to the forces in 28 randomly displaced supercells, with Born charges found by perturbation theory with PBEsol+U, on the crystal as relaxed in that, with a U of 3.5 eV on Fe.", "The strongest bonds set the cubic forces' share, which says little of a loosely held atom.", "The carriers' medians are weighted by the heat that each mode carries, and that of the free path needn't be the product of the other two. These medians follow whichever modes still carry the heat, so more scattering can raise them.", "Branches are counted from the lowest at each wavevector.", "The phonons' mesh has 1,445 wavevectors, and a listed mode's share of the heat is that of all its equivalent wavevectors together. The modes nearest Γ also stand for the longer waves that the mesh misses, so their shares, and those of the lowest frequencies, depend on the mesh. The four-phonon rates are sampled at random, so the lifetime and share of a mode that is scattered mostly that way can be far off.", "Tunnelling between branches is in the conductivity, and is left out of the shares of the heat and of the medians.", "The crystal is taken as perfectly ordered, and any mixing of its elements on one kind of site, as in a solid solution, would usually lower the conductivity, and greatly if their masses differ widely.", "An element's sites are numbered in the order in which the structure lists them.", "The heat capacity and the diffusivity too are the vibrations' alone.", "Wavevectors q are in the reciprocal axes of the conventional cell.", "The remaining notes are on the crystal's structure and ground state.", "r²SCAN binds monovalent Cu in oxides too weakly against divalent Cu and the metal, by about 0.1 eV for each Cu atom in our test against measurement. So it makes Cu₂O unstable against CuO and Cu, though the real one is stable.", "In our tests on oxides, the gap in r²SCAN with a U missed measured ones by 0.5 eV on average, and was about as often too wide as too narrow.", "r²SCAN+U can choose the wrong magnetic order, or give one to a crystal that really has none."], "caution": "Some of these results are doubtful; see the notes after them.", "structure": {"cell": {"a": 2.933, "c": 11.41}, "sites": [["Cu", "2d", "1/3", "2/3", 0.2546], ["Fe", "1a", 0, 0, 0], ["Al", "1b", 0, 0, 0.5], ["O", "2d", "1/3", "2/3", 0.0943], ["O", "2d", "1/3", "2/3", 0.4176]], "relaxed_in": "r²SCAN+U (U = 2.5 eV on Fe)", "starting_structure": "a calculated one from the Open Quantum Materials Database"}, "values": {"conductivity_W_per_m_K": 12, "conductivity_by_axis_W_per_m_K": {"a": 10, "b": 10, "c": 16}, "isotopically_pure_conductivity_W_per_m_K": 12, "conductivity_in_100_nm_grains_W_per_m_K": 8.0, "conductivity_by_axis_within_one_100_nm_grain_W_per_m_K": {"a": 7.3, "b": 7.3, "c": 9.5}, "frequency_below_which_heat_is_carried_in_100_nm_grains_cm-1": {"50%": 141, "90%": 383}, "percent_of_heat_by_the_lowest_three_branches_in_100_nm_grains": 29, "lattice_thermal_diffusivity_mm2_per_s": 3.4, "isochoric_heat_capacity_MJ_per_m3_K": 3.6, "heat_carriers": {"median_free_path_nm": 33, "median_speed_km_per_s": 4.0, "median_lifetime_ps": 7.9, "percent_of_heat_capacity_that_carries_half_the_heat": 0.89}, "frequency_below_which_heat_is_carried_cm-1": {"50%": 83, "90%": 319}, "percent_of_heat_by_frequency_cm-1": {"0 to 50": 20, "50 to 100": 33, "100 to 150": 14, "150 to 200": 10, "200 to 250": 8, "250 to 300": 3, "300 to 350": 3, "350 to 400": 2, "400 to 450": 3, "over 450": 3}, "percent_of_heat_by_branch": {"1": 19, "2": 16, "3": 11, "4": 3, "5": 15, "6": 4, "7 to 24": 32}, "modes_that_carry_the_most_heat": [{"branch": 1, "at": "q = (1/17, 0, 0)", "equivalent_wavevectors": 6, "frequency_cm-1": 19, "speed_km_per_s": 2.6, "lifetime_ps": 220, "percent_of_heat": 5.0}, {"branch": 3, "at": "q = (0, 1/17, 1/5)", "equivalent_wavevectors": 6, "frequency_cm-1": 67, "speed_km_per_s": 7.9, "lifetime_ps": 25, "percent_of_heat": 4.1}, {"branch": 5, "at": "q = (0, 0, 1/5)", "equivalent_wavevectors": 2, "frequency_cm-1": 59, "speed_km_per_s": 9.9, "lifetime_ps": 37, "percent_of_heat": 3.1}, {"branch": 2, "at": "q = (1/17, 1/17, 1/5)", "equivalent_wavevectors": 12, "frequency_cm-1": 58, "speed_km_per_s": 5.1, "lifetime_ps": 24, "percent_of_heat": 2.8}, {"branch": 3, "at": "q = (1/17, 0, 1/5)", "equivalent_wavevectors": 6, "frequency_cm-1": 67, "speed_km_per_s": 7.9, "lifetime_ps": 16, "percent_of_heat": 2.6}, {"branch": 3, "at": "q = (1/17, 0, 0)", "equivalent_wavevectors": 6, "frequency_cm-1": 50, "speed_km_per_s": 5.8, "lifetime_ps": 21, "percent_of_heat": 2.3}, {"branch": 2, "at": "q = (0, 0, 1/5)", "equivalent_wavevectors": 2, "frequency_cm-1": 15, "speed_km_per_s": 2.6, "lifetime_ps": 410, "percent_of_heat": 2.3}, {"branch": 1, "at": "q = (0, 0, 1/5)", "equivalent_wavevectors": 2, "frequency_cm-1": 15, "speed_km_per_s": 2.6, "lifetime_ps": 410, "percent_of_heat": 2.3}], "heat_capacity_weighted_anharmonic_linewidth_percent_of_frequency": 4.5, "that_linewidth_without_four_phonon_scattering_percent": 2.0, "cubic_forces_at_classical_thermal_displacements_percent_of_harmonic": 22, "four_phonon_percent_of_heat_carrying_phonons_scattering": 19, "tunnelling_percent_of_conductivity": 4}, "ground_state": {"method": "r²SCAN+U", "program": "dft", "energy_above_hull_meV_per_atom": 28, "magnetic_order": "antiferromagnetic"}, "notes_on_the_results": {"notes": ["The forces are those of the antiferromagnetic state that was calculated, at 0 K. Its spins then have less symmetry than the crystal, so the fit averages the force constants over their domains, and misses the harmonic forces by 1.9%. Heat that the spins carry is left out, and so is their scattering of phonons. That scattering would lower the lattice's part, above all where the spins are disordered. In our test at 300 K, MnF₂, MnO and MnTe, and NiO and Fe₂O₃ with a U, came out at 0.7 to 1.4 times their measured conductivities, but Cr₂O₃ at 3.4 times.", "The conductivity would be 31% higher without four-phonon scattering, and unchanged in the relaxation-time approximation.", "Our own correction for the longest sound waves, which phono3py's mesh samples poorly, gives 11% of the conductivity.", "The grains' walls are taken to scatter every phonon. The conductivity in grains includes 0.48 W/(m K) of tunnelling, which was calculated again with the walls' scattering added to the modes' widths. The values by axis within one grain include tunnelling.", "Tunnelling isn't calculated again for the mean values without four-phonon scattering and with one isotope of each element, but is held at 0.49 W/(m K).", "By the fitted force constants, the lowest optical mode at Γ is 64 cm⁻¹, moving the atoms mostly perpendicular to c, with 40% of its kinetic energy on O (23% on O2 and 18% on O1), 37% on Fe and 20% on Al; and the lowest mode of the waves that double the cell, at A, is 36 cm⁻¹, moving the atoms mostly perpendicular to c, with 46% of its kinetic energy on Fe, 28% on Cu and 25% on O (25% on O1). Under 40 cm⁻¹ the fit can be off by tens of cm⁻¹, and can hide a weak instability. A mode can be low because its atoms are heavy, so these shares needn't show which atom is held most loosely.", "At 600 K its phonons are strongly damped. Heat then also shifts their frequencies, which is left out, and can change the value by a third or more.", "A separate calculation of its harmonic spectrum, by frozen waves, found no imaginary mode at its own wavevectors.", "The remaining notes are on the crystal's structure and ground state.", "A non-collinear magnetic order, of which none was calculated, is likely to be lower."]}, "run_times": {"this_property": ["Drawing of randomly displaced supercells: 2 s on 4 vCPUs (Intel Xeon).", "r²SCAN+U single point, 32 runs (spin-polarised): from 41 s (96 atoms, 2×2×2 k-mesh) to 5.4 min (128 atoms, 12 k-points) on 16 vCPUs, summing to 77 min.", "PBEsol+U single point (32 atoms, 28 k-points, spin-polarised): 23 s on 4 vCPUs (Intel Xeon).", "PBEsol+U single point, 2 runs (32 atoms, spin-polarised): 12 s (120 k-points) and 24 s (128 k-points) on 16 vCPUs (AMD EPYC).", "PBEsol+U relaxation (32 atoms, 60 k-points, spin-polarised, 6 steps): 37 s on 16 vCPUs (Intel Xeon).", "PBEsol+U single point with band energies, 3 runs (32 atoms, 120 k-points, spin-polarised): from 18 s (bands at 35 k-points) to 89 s (bands at 122 k-points) on 16 vCPUs, summing to 2.2 min.", "PBEsol+U DFPT permittivity and Born charges with their ground state (32 atoms, 120 k-points, further k-points of its own for the field's response, spin-polarised): 2.0 min on 16 vCPUs (AMD EPYC).", "phono3py and FourPhonon, phonon Boltzmann transport with three-phonon scattering and randomly sampled four-phonon processes, after a fit of force constants to given forces (8 atoms, 1,445 three-phonon q-points): 6.2 min on 16 vCPUs (AMD EPYC).", "Together these used 24 vCPU-hours."]}}